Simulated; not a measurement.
{"title": "H* + H* → H₂(g), at two neighbouring top atoms (Sc–H and Ga–H) on H-covered GaN(0001)", "sort": "recombinative desorption", "process": "epitaxy on GaN from the vapour, or its doping, pretreatment or contamination", "equation": "H* + H* → H₂(g)", "surface": "H-covered GaN(0001): the face that ends in Ga. Three top atoms in four bear H. The site is two neighbouring top atoms (Sc and Ga), which each bear H. In the equation, * marks a group on the surface.", "series": [{"series": "recombinative desorption, as the site's atoms change (reaction: H* + H* → H₂(g); crystal: GaN; face: (0001); cover of the other sites: H; site: two neighbouring top atoms)", "what_changes": "the site's atoms", "here": "at two neighbouring top atoms (Sc–H and Ga–H), with one top atom in four uncovered"}, {"series": "recombinative desorption, as the reaction changes (crystal: GaN; face: (0001); cover of the other sites: H; site: two neighbouring top atoms; site's atoms: Sc and Ga)", "what_changes": "the reaction", "here": "H* + H* → H₂(g), at two neighbouring top atoms (Sc–H and Ga–H), with one top atom in four uncovered"}], "method": {"slab": "The slab has 8 atomic layers, and was built at the bulk's r²SCAN+rVV10 lattice constants. Its lowest two layers are held, as is the underside's ending of H on three dangling bonds in four and BF₃ on the fourth. The top's reconstruction and cover were chosen, and weren't tested against others. For this record DFT relaxed all but the 45 held atoms of the slab's 126 (Ga₄₇ScB₃N₄₈H₁₈F₉), in a periodic cell of 11.01 by 11.01 Å at 120° (1.05 nm²) that is 25 Å high.", "dft": "Plane-wave PAW DFT in our DFT code, with a cutoff of 570 eV (around which the plane waves fade out), a 2×2 mesh of k-points shifted from Γ by 0.5 and 0.5 of a step, Gaussian smearing of 0.02 eV and a dipole correction. Each gas is one molecule in a box, at the same cutoff. Structures were converged on r²SCAN+rVV10's own forces, to 0.03 eV/Å unless a doubt says otherwise, by our optimiser, in which a learned potential only chooses the next point. Each energy is then a single point with a search for lower electronic states, magnetic ones included. The values in HSE06-D3(BJ), rev-vdW-DF2, RPBE and ωB97M-V are such single points on r²SCAN+rVV10's structures, and not those methods' own minima or saddles. RPBE has no dispersion term, so can put a state that dispersion binds, as it does a large adsorbed molecule, far too high.", "search": "Paths were searched with the potential PET-MAD (PET-MAD-S 1.6, learned from r²SCAN without spin), with D3(BJ) added. From 1 choice of reacting atoms it relaxed 96 poses with the bonds half made, tried to climb from 3 of them to saddles, and drove the bonds from 10 other starts, and found 9 paths, repeats included. 3 of the lowest paths were then tried in DFT. The record gives one that runs downhill from the gas if there is one, and otherwise the lowest, preferring those without side reactions. Each saddle has a negative curvature in DFT, and was followed down on both sides. A lower path, or another reaction altogether, may exist.", "zero_point_terms": "They are harmonic, from the vibrations of 9 atoms at and around the reacting bonds, with all the others held. Each is for r²SCAN+rVV10's own states, and needn't suit a method whose value is between others."}, "known_errors": ["This sort of step missed our check against measurements. Against 6 measured barriers to the desorption of H₂ from Si, Ge and diamond, and of HCl and HBr from Ge, with zero-point terms added and the lowest of our mechanisms for each, r²SCAN+rVV10 was off by 0.33 eV on average (15% of their mean size), and too high in 4. On the same structures the error was 0.34 eV (15%) in HSE06-D3(BJ), 0.43 eV (19%) in rev-vdW-DF2, 0.49 eV (21%) in RPBE. Of 8 differences over 0.3 eV between those cases, r²SCAN+rVV10 had the right sign in 8, and was off by 0.63 eV (39%) on average. Most of the references rest on desorption peaks with an assumed prefactor, and are uncertain by about 15%. The largest misses, on diamond, are each for one mechanism. ", "In 94 random steps of this kind, a second search with two to four times the tries found a path more than 0.1 eV lower, or one with no barrier, in 6, where barriers averaged 1.0 eV. Six slower ones hadn't ended, and neither search can find a mechanism that wasn't among its routes.", "On our structures, mostly of non-metals, VASP's single points repeated 133 of r²SCAN+rVV10's barriers to 0.008 eV on average (1% of their mean size), and 159 reaction energies to 0.012 eV (1%). A finer k-mesh moved such values by under 0.01 eV on average (under 1%), and by 0.17 eV at most.", "Energies are electronic ones, extrapolated to no smearing, with no zero-point, thermal or entropy terms and no spin–orbit coupling. They hold for this slab and coverage, and the slab's size wasn't varied for this case."], "reacting_bonds": {"site_and_mechanism": "the two groups join and leave", "bonds_to_form": ["H125–H126"], "bonds_to_break": ["Sc6–H125", "Ga3–H126"]}, "outcome": "One saddle was found on the path. The path's largest rise is from the surface before the step to the products apart.", "values": [{"quantity": "barrier", "definition": "The energy of the saddle less that of the surface before the step.", "eV": {"r²SCAN+rVV10": 1.04, "HSE06-D3(BJ)": 1.17, "rev-vdW-DF2": 0.87, "RPBE": 0.86, "ωB97M-V": 1.49}, "agreement": "The slab's 4 methods with dispersion span 0.62 eV, or 60% of r²SCAN+rVV10's value.", "zero_point_term_to_add_eV": {"r²SCAN+rVV10": -0.05}}, {"quantity": "reverse barrier", "definition": "The energy of the saddle less that of the path's end.", "eV": {"r²SCAN+rVV10": 0.25, "HSE06-D3(BJ)": 0.24, "rev-vdW-DF2": 0.33, "RPBE": 0.38, "ωB97M-V": 0.41}, "agreement": "The slab's 4 methods with dispersion span 0.17 eV, or 68% of r²SCAN+rVV10's value.", "zero_point_term_to_add_eV": {"r²SCAN+rVV10": -0.07}}, {"quantity": "largest rise", "definition": "Each method's own largest rise from one state to a later one, between the reactants and the products, among the states that it calculated. In r²SCAN+rVV10 it's from the surface before the step to the products apart.", "eV": {"r²SCAN+rVV10": 1.07, "HSE06-D3(BJ)": 1.23, "rev-vdW-DF2": 0.87, "RPBE": 0.86, "ωB97M-V": 1.49}, "agreement": "The slab's 4 methods with dispersion span 0.62 eV, or 58% of r²SCAN+rVV10's value.", "zero_point_term_to_add_eV": {"r²SCAN+rVV10": -0.08}}, {"quantity": "reaction energy", "definition": "The energy of the products apart less that of the surface before the step. It's negative where the step releases energy. The surface after is the lowest of 2 relaxed forms.", "eV": {"r²SCAN+rVV10": 1.07, "HSE06-D3(BJ)": 1.23, "rev-vdW-DF2": 0.77, "RPBE": 0.56, "ωB97M-V": 1.35}, "agreement": "The slab's 4 methods with dispersion agree on the sign, and span 0.58 eV, or 54% of r²SCAN+rVV10's value. RPBE, without dispersion, has the same sign as r²SCAN+rVV10.", "zero_point_term_to_add_eV": {"r²SCAN+rVV10": -0.08}}, {"quantity": "reaction energy before anything leaves", "definition": "The energy of the path's end less that of the surface before the step.", "eV": {"r²SCAN+rVV10": 0.79, "HSE06-D3(BJ)": 0.93, "rev-vdW-DF2": 0.54, "RPBE": 0.49, "ωB97M-V": 1.07}, "agreement": "The slab's 4 methods with dispersion agree on the sign, and span 0.53 eV, or 67% of r²SCAN+rVV10's value. RPBE, without dispersion, has the same sign as r²SCAN+rVV10.", "zero_point_term_to_add_eV": {"r²SCAN+rVV10": 0.03}}, {"quantity": "desorption energy of what leaves", "definition": "The energy of the products apart less that of the path's end. It includes the surface's relaxation afterwards, and no barrier to it was searched for.", "eV": {"r²SCAN+rVV10": 0.28, "HSE06-D3(BJ)": 0.3, "rev-vdW-DF2": 0.23, "RPBE": 0.08, "ωB97M-V": 0.28}, "agreement": "The slab's 4 methods with dispersion agree on the sign, and span 0.07 eV, or 25% of r²SCAN+rVV10's value. RPBE, without dispersion, has the same sign as r²SCAN+rVV10.", "zero_point_term_to_add_eV": {"r²SCAN+rVV10": -0.11}}], "rate_constants": {"about": "log₁₀ of rates in s⁻¹ over one saddle at one site, by harmonic transition-state theory. Each takes its method's energies, and r²SCAN+rVV10's quantum vibrations of the atoms that the zero-point terms cover, with those under 50 cm⁻¹ raised to that. The spread is that of the methods with dispersion. It isn't the whole error, since tunnelling, other paths, anharmonic motion and the other atoms' entropy are left out. None is given where a barrier is too low for the theory, or from a molecule that the method binds by under 3kT. They haven't been checked against measurements, and aren't rates of growth or etching.", "tables": [{"of": "From the surface before the step over the saddle.", "rates": [{"celsius": 700, "log10_per_second": {"r²SCAN+rVV10": 7.7, "HSE06-D3(BJ)": 7.0, "rev-vdW-DF2": 8.6, "RPBE": 8.6, "ωB97M-V": 5.4}, "spread_in_decades": 3.2}, {"celsius": 900, "log10_per_second": {"r²SCAN+rVV10": 8.6, "HSE06-D3(BJ)": 8.0, "rev-vdW-DF2": 9.3, "RPBE": 9.4, "ωB97M-V": 6.7}, "spread_in_decades": 2.6}, {"celsius": 1100, "log10_per_second": {"r²SCAN+rVV10": 9.2, "HSE06-D3(BJ)": 8.8, "rev-vdW-DF2": 9.9, "RPBE": 9.9, "ωB97M-V": 7.6}, "spread_in_decades": 2.3}]}]}, "states": {"about": "All of these are r²SCAN+rVV10's, unless a key names another method. An atom's number is its place in the cell, and a bonded neighbour is any atom within about 1.3 times the sum of the covalent radii, which at a saddle can be a mere contact. Energies count from the surface before the step, with any arriving gas far away. An imaginary wavenumber is from DFT's curvature along a direction that the optimiser's model gave, so its size is a lower limit. Stiff vibrations are the harmonic ones above 1300 cm⁻¹, of the atoms around the reacting bonds alone. A slab's gap and edges are those of the whole thin slab at its k-points, surface states and underside included, so they aren't the material's own. Those points omit Γ, so they can overstate even the slab's gap, and serve only to compare states. Where a molecule has no bound empty level, its LUMO is a state of its box. The dipole is the whole cell's, and is positive where its positive end is on top.", "in_order": [{"state": "the surface before the step", "is": "a minimum", "energy_eV": 0.0, "lengths_Å": {"H125–H126": 3.18, "Sc6–H125": 1.84, "Ga3–H126": 1.55}, "stiff_vibrations_per_cm": [1523, 2001], "bonded_neighbours_Å": {"Ga3": "H126 1.55, N17 1.96, N15 1.97, N13 1.99", "Sc6": "H125 1.84, N17 2.08, N20 2.10, N16 2.10", "H125": "Sc6 1.84", "H126": "Ga3 1.55"}, "bader_charges_e": {"Ga3": 1.47, "Sc6": 1.89, "H125": -0.62, "H126": -0.36}, "gap_eV": {"r²SCAN+rVV10": 2.53, "HSE06-D3(BJ)": 3.44}, "band_edges_from_the_vacuum_eV": {"r²SCAN+rVV10": {"highest_filled": -6.72, "lowest_empty": -4.19}, "HSE06-D3(BJ)": {"highest_filled": -7.24, "lowest_empty": -3.81}}, "dipole_e_Å": 0.47}, {"state": "the path's start", "is": "a minimum", "energy_eV": 0.0, "lengths_Å": {"H125–H126": 3.2, "Sc6–H125": 1.84, "Ga3–H126": 1.55}}, {"state": "the saddle", "is": "a saddle", "energy_eV": 1.04, "lengths_Å": {"H125–H126": 1.05, "Sc6–H125": 1.96, "Ga3–H126": 1.95}, "angles_deg": {"Sc6–H125–H126": 87, "Ga3–H126–H125": 153}, "imaginary_wavenumber_per_cm": 713, "stiff_vibrations_per_cm": [1478], "bonded_neighbours_Å": {"Ga3": "H126 1.95, N17 2.04, N13 2.04, N15 2.05", "Sc6": "H125 1.96, H126 2.18, N17 2.04, N16 2.10, N20 2.13", "H125": "Sc6 1.96", "H126": "Ga3 1.95, Sc6 2.18"}, "bader_charges_e": {"Ga3": 1.02, "Sc6": 1.88, "H125": -0.39, "H126": -0.07}, "gap_eV": {"r²SCAN+rVV10": 1.42, "HSE06-D3(BJ)": 2.0}, "dipole_e_Å": 0.73}, {"state": "the path's end", "is": "a minimum", "energy_eV": 0.79, "lengths_Å": {"H125–H126": 0.76, "Sc6–H125": 2.37, "Ga3–H126": 3.77}, "stiff_vibrations_per_cm": [4134], "bonded_neighbours_Å": {"Ga3": "N13 2.07, N15 2.11, N17 2.11", "Sc6": "N17 1.97, N16 2.07, N20 2.15", "H125": "H126 0.76", "H126": "H125 0.76"}, "bader_charges_e": {"Ga3": 0.66, "Sc6": 1.85, "H125": -0.01, "H126": -0.01}, "gap_eV": {"r²SCAN+rVV10": 1.46, "HSE06-D3(BJ)": 2.0}, "dipole_e_Å": 0.93}, {"state": "the surface after the step", "is": "a minimum", "bonded_neighbours_Å": {"Ga3": "N13 2.07, N15 2.11, N17 2.12", "Sc6": "N17 1.96, N16 2.07, N20 2.14"}, "bader_charges_e": {"Ga3": 0.65, "Sc6": 1.84}, "gap_eV": {"r²SCAN+rVV10": 1.46, "HSE06-D3(BJ)": 2.0}, "band_edges_from_the_vacuum_eV": {"r²SCAN+rVV10": {"highest_filled": -5.03, "lowest_empty": -3.57}, "HSE06-D3(BJ)": {"highest_filled": -5.2, "lowest_empty": -3.21}}, "dipole_e_Å": 0.84}, {"state": "the leaving gas", "is": "a molecule of H₂", "lengths_Å": {"H125–H126": 0.74}, "stiff_vibrations_per_cm": [4432], "bonded_neighbours_Å": {"H125": "H126 0.74", "H126": "H125 0.74"}, "bader_charges_e": {"H125": 0.0, "H126": 0.0}, "homo_lumo_gap_eV": {"r²SCAN+rVV10": 10.91, "HSE06-D3(BJ)": 11.49}}]}, "structures": {"about": "Positions in Å of the reacting groups and the atoms that hold them, with the vacuum along +z. The slab is periodic in its plane, so two bonded atoms may be printed a cell apart. The minima and saddles are r²SCAN+rVV10's.", "the path's start": "Ga3 0.90 1.60 16.52; Sc6 3.66 3.18 16.64; N13 1.81 0.00 15.76; N15 -0.92 1.56 15.76; N16 4.63 1.54 15.78; N17 1.77 3.18 15.77; N20 4.63 4.82 15.77; H125 3.57 3.25 18.48; H126 0.89 1.55 18.07", "the saddle": "Ga3 1.01 1.62 16.65; Sc6 3.55 3.12 16.68; N13 1.81 -0.02 15.74; N15 -0.86 1.57 15.83; N16 4.60 1.55 15.78; N17 1.78 3.24 15.67; N20 4.59 4.76 15.81; H125 2.87 2.89 18.51; H126 2.15 2.25 18.11", "the path's end": "Ga3 1.04 1.59 16.75; Sc6 3.51 3.10 16.65; N13 1.79 -0.04 15.72; N15 -0.85 1.57 15.83; N16 4.59 1.57 15.76; N17 1.80 3.24 15.67; N20 4.59 4.76 15.83; H125 4.14 3.78 18.83; H126 3.50 3.40 18.96"}, "run_times": ["relaxations with the learned potential PET-MAD and D3(BJ) (126 atoms): 45 s on 8 vCPUs (AMD EPYC).", "search for the step's paths with the learned potential PET-MAD and D3(BJ) (126 atoms): 3,182 s on 16 vCPUs (AMD EPYC).", "r²SCAN+rVV10 relaxation in our DFT code, with the learned potential PET-MAD choosing the steps, 3 runs (124 to 126 atoms): 63 to 211 s each on 16 vCPUs (AMD EPYC).", "r²SCAN+rVV10 single point in our DFT code, with a search for lower electronic states, 7 runs (124 to 126 atoms): 241 to 654 s each on 16 vCPUs (AMD EPYC, Intel Xeon, Intel Xeon Platinum 8259CL).", "r²SCAN+rVV10 search for saddles and their ends in our DFT code, with the learned potential PET-MAD choosing the steps (126 atoms): 4,137 s on 16 vCPUs (AMD EPYC).", "r²SCAN+rVV10 relaxation of a molecule in our DFT code, with the learned potential PET-MAD choosing the steps (2 atoms): 15 s on 8 vCPUs (Intel Xeon).", "r²SCAN+rVV10 single point of a molecule in our DFT code, with a search for lower electronic states (2 atoms): 19 s on 8 vCPUs (Intel Xeon).", "rev-vdW-DF2 single point of a molecule in our DFT code, with a search for lower electronic states (2 atoms): 23 s on 8 vCPUs (Intel Xeon).", "RPBE single point of a molecule in our DFT code, with a search for lower electronic states (2 atoms): 14 s on 8 vCPUs (Intel Xeon).", "HSE06-D3(BJ) single point of a molecule in our DFT code, with a search for lower electronic states (2 atoms): 18 s on 8 vCPUs (Intel Xeon).", "ωB97M-V single point of a molecule in our DFT code, with a search for lower electronic states (2 atoms): 66 s on 8 vCPUs (Intel Xeon).", "rev-vdW-DF2 single point in our DFT code, with a search for lower electronic states (126 atoms): 113 s on 16 vCPUs (AMD EPYC).", "RPBE single point in our DFT code, with a search for lower electronic states (126 atoms): 121 s on 16 vCPUs (Intel Xeon).", "HSE06-D3(BJ) single point in our DFT code, with a search for lower electronic states (126 atoms): 1,627 s on 16 vCPUs (Intel Xeon).", "ωB97M-V single point in our DFT code, with a search for lower electronic states (126 atoms): 5,140 s on 16 vCPUs (Intel Xeon).", "rev-vdW-DF2 single points on 3 structures in our DFT code, with a search for lower electronic states (126 atoms): 769 s on 16 vCPUs (Intel Xeon).", "RPBE single points on 3 structures in our DFT code, with a search for lower electronic states (126 atoms): 476 s on 16 vCPUs (Intel Xeon).", "HSE06-D3(BJ) single points on 3 structures in our DFT code, with a search for lower electronic states (126 atoms): 2,768 s on 16 vCPUs (AMD EPYC).", "a run of our DFT code that needed more memory (126 atoms): 11,877 s on 16 vCPUs (Intel Xeon).", "ωB97M-V single points on 3 structures in our DFT code, with a search for lower electronic states (126 atoms): 223 s on one H100.", "r²SCAN+rVV10 force constants by finite differences in our DFT code, 4 runs (124 to 126 atoms): 691 to 1,287 s each on 16 vCPUs (AMD EPYC).", "r²SCAN+rVV10 force constants by finite differences in our DFT code (2 atoms): 50 s on 8 vCPUs (Intel Xeon)."]}